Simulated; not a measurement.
{"formula": "As2Te2Se", "space_group": "R-3m", "property": "point defect", "of": {"defect": "Se vacancy"}, "method": {"name": "HSE06 supercell at one k-point, with the atoms held where r²SCAN+rVV10 left them after a search in PBEsol, and corrected for its size", "program": "VASP 6.6.1, with our DFT code for the band gap and the permittivities, our DFT code for the step to the valence-band top, and pydefect 0.10.1 for the correction", "known_error": "Seven anion vacancies' levels were 0.5 eV from measured ones on average. Any check of this hybrid's levels against measurement, here or in the notes, used r²SCAN's step from the supercell's highest filled level to the valence-band top. None was repeated with the hybrid's own step, which is used here. That step is calculated in our DFT code, and is taken to be the same in VASP."}, "notes": ["Only the nearest neighbours are listed, so longer bonds may be left out.", "The remaining notes are on the crystal's structure and ground state.", "Without spin–orbit coupling, a narrow gap in r²SCAN+rVV10 of a compound of Sb, Te, Hg or Tl can be too wide as well as too narrow.", "With spin–orbit coupling a gap in r²SCAN+rVV10 is usually too narrow, so it needn't be nearer the real one than the gap without."], "caution": "Some of these results are doubtful; see the notes after them.", "structure": {"cell": {"a": 3.954, "c": 29.543}, "sites": [["As", "6c", 0, 0, 0.3898], ["Te", "6c", 0, 0, 0.2221], ["Se", "3a", 0, 0, 0]], "relaxed_in": "r²SCAN+rVV10", "starting_structure": "a calculated one, made by putting other elements into a structure from the Materials Project or the Crystallography Open Database and relaxing it with the learned potential PET-OMat"}, "values": {"host_band_gap_eV": 0.82, "stable_charges": [2, 0], "further_charges_may_be_stable": true, "transition_levels": [{"charges": "+2/0", "above_valence_band_eV": 0.56, "below_conduction_band_eV": 0.26}]}, "ground_state": {"method": "r²SCAN+rVV10", "program": "our DFT code", "energy_above_hull_meV_per_atom": 2, "magnetic_order": "none"}, "notes_on_the_results": {"notes": ["Charges from +2 to 0 were calculated, in a supercell of 50 atoms whose images lie 10.5 Å apart. There, at one mean-value k-point, away from Γ, VASP relaxed eight defect structures with PBEsol, and then, with r²SCAN+rVV10, the best at each charge that the defect held. A relaxation stops, often at its first step in the second functional, once it is predicted to gain under 4 meV more in the first or 8 meV in the second, and that gain is counted. One that runs out of steps may have up to 50 meV left. The size correction (after Kumagai and Oba) uses a static permittivity of 23 to over 200 by axis.", "VASP then ran HSE06 on two of the defect's structures and on the perfect cell, with the atoms held. Those are the states that were stable in r²SCAN or might become so, and the hybrid hasn't tested any other charge. The valence-band top is the perfect cell's highest level, moved by HSE06's own step from its k-point to the true top, and the gap of 0.8 eV is HSE06's by our DFT code. These values leave out spin–orbit coupling, which narrows the ground state's gap by 0.18 eV. The step from the perfect cell's highest filled level to the valence-band top is 0.13 eV, by two HSE06 runs in our DFT code on r²SCAN+rVV10's structures: the perfect supercell at its one k-point, and the crystal's own cell on a k-mesh. Having only one k-point shifts that level, usually downwards through the exact exchange, and counting the step from it cancels that error.", "As the Fermi level rises through the gap, the defect's charge goes from +2 to 0. (+2/0) lies 0.56 eV above the valence-band top and 0.26 eV below the conduction-band bottom. It takes more than one electron at once (negative U), and there the charge +1 lies 0.26 eV higher by a hydrogen-like estimate. No negative state was found to be stable in the gap.", "Counting from the valence-band top, the study from r²SCAN+rVV10's energies, in the same gap, has (+2/0) at 0.55 eV.", "At a charge of +2, its 6 nearest As (at first 2.83 Å away) move about 0.05 Å outwards. At a charge of 0, one As atom nearby moves 1.1 Å towards the site, and then has 2 Te at 2.63 Å and 1 As at 2.68 Å.", "No run was made at a negative charge, since the search stops where PBEsol shows no level of the defect's own for more electrons, so such a state isn't ruled out."]}, "run_times": {"this_property": ["Our DFT code, r²SCAN single point, 2 runs (5 atoms): 5 s (100 k-points) and 9 s (392 k-points) on 4 vCPUs.", "Our DFT code, r²SCAN single point with band energies, 4 runs (5 atoms): from 6 s (169 k-points, bands at 4 k-points) to 12 s (200 k-points, bands at 105 k-points) on 4 vCPUs (AMD EPYC), summing to 36 s.", "Our DFT code, HSE06 single point with band energies (5 atoms, 121 k-points, bands at 9 k-points): 1.9 min on 16 vCPUs (AMD EPYC).", "Our DFT code, r²SCAN DFPT Γ-point phonons, permittivity and Born charges with their ground state (5 atoms, 392 k-points, further k-points of its own for the field's response): 83 s on 16 vCPUs (AMD EPYC).", "Our DFT code, r²SCAN DFPT Γ-point phonons with their ground state (5 atoms, 1,250 k-points): 58 s on 16 vCPUs (AMD EPYC).", "pydefect, finite-size charge corrections, 7 runs: 2 to 3 s each on 4 vCPUs, summing to 20 s.", "Our DFT code, HSE06 single point of the perfect supercell for the step to the valence-band top (50 atoms, 1 k-point): 10 s on 16 vCPUs (Intel Xeon).", "Our DFT code, HSE06 single point with band edges for the step to the valence-band top (5 atoms, 192 k-points): 5 s on 16 vCPUs (Intel Xeon).", "Its runs, timed or not, include those on the perfect crystal, and the semilocal search for the defect's structures."]}}